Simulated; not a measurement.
{"formula": "ZrAl8C7", "space_group": "R-3m", "property": "vacancy", "of": {"defect": "C vacancy", "site": ["C", "6c", 0, 0, 0.217], "charge": 0}, "method": {"name": "r²SCAN supercell, relaxed in a fixed cell", "program": "dft", "known_error": "In 25 pure metals the vacancy's energy was 0.3 eV from the measured one on average and up to 1.1 eV off; no alloy or metallic compound was checked, and of magnetic compounds only two oxides, whose O vacancies were 0.3 and 0.9 eV too high."}, "notes": ["It is in a supercell of 112 atoms that repeats every 8.8 Å.", "An element's sites are numbered in the order in which the structure lists them."], "caution": "Some of these results are doubtful; see the notes after them.", "values": {"formation_energy_with_its_atom_put_in_its_element_eV": 1.03, "the_same_with_no_atom_moved_eV": 2.52, "element_as": "graphite (space group P6_3/mmc)", "change_of_net_moment_muB": 0.0}, "structure": {"cell": {"a": 3.343, "c": 57.826}, "sites": [["Zr", "3a", 0, 0, 0], ["Al", "6c", 0, 0, 0.1839], ["Al", "6c", 0, 0, 0.2544], ["Al", "6c", 0, 0, 0.3733], ["Al", "6c", 0, 0, 0.4438], ["C", "3b", 0, 0, 0.5], ["C", "6c", 0, 0, 0.217], ["C", "6c", 0, 0, 0.3095], ["C", "6c", 0, 0, 0.4066]], "relaxed_in": "r²SCAN", "starting_structure": "a calculated one from the Materials Cloud three-dimensional crystals database, as copied in the data set Massive Atomic Diversity"}, "ground_state": {"method": "r²SCAN", "program": "dft", "energy_above_hull_meV_per_atom": 11, "magnetic_order": "none"}, "notes_on_the_results": {"notes": ["Of the sites that DFT relaxed, the cheapest is C2.", "Relaxing moves the nearest atoms: 5 Al by up to 0.50 Å outwards. The only distance that shortens by 0.4 Å or more, to under 3.6 Å, is Al–C, from 3.19 to 2.50 Å.", "A learned potential (PET-OMat) gave DFT its first guesses, and found no other low minimum by pushing the atoms around this vacancy. From the undistorted crystal, DFT reached the same energy. Also relaxed: C4, 0.05 eV higher (its largest move is Al's 0.30 Å); C3, 0.49 eV higher (its largest move is Al's 0.15 Å); C1, 1.50 eV higher (its largest move is Al's 0.19 Å). Part of that comparison is only on the relaxation's coarser k-points.", "The crystal lies above a mixture that has elemental C, so C's chemical potential in it may be above the element's, which would raise the energy by as much.", "The remaining notes are on the crystal's structure and ground state.", "The ground state's bands, in r²SCAN, touch or overlap only slightly, and that functional can close a real gap."]}, "run_times": {"this_property": ["Choice of a supercell: 2 s on 16 vCPUs (AMD EPYC).", "The learned potential PET-OMat, relaxations of a supercell with a vacancy (111 atoms, 4 defect positions): 56 s on 16 vCPUs (AMD EPYC).", "r²SCAN relaxation in a fixed cell, 6 runs (18 k-points): from 59 s to 89 s (both of those: 111 atoms, 7 steps) on 16 vCPUs (AMD EPYC), summing to 7.2 min.", "r²SCAN single point, 17 runs: from 31 s (111 atoms, 18 k-points) to 5.2 min (111 atoms, 140 k-points) on 16 vCPUs (AMD EPYC), summing to 30 min.", "r²SCAN single point (16 atoms, 126 k-points): 16 s on 4 vCPUs (AMD EPYC).", "Together these used 10 vCPU-hours.", "Its runs, timed or not, include those on the perfect crystal, but not any shared ones behind its element's energy."]}}